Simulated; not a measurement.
{"material": "amorphous La₂Si₂O₇", "defect": "interstitial Cu", "method": "These results are calculated by density functional theory, in the hybrid HSE06 unless a key names another functional. The film is modelled by 6 periodic cells, with no surface, which were chosen from 8 for a low energy, a wide gap and few dangling bonds. First the learned potential PET-MAD-S 1.6 quenched them from the melt at about 70 K/ps, with springs to keep hot anions from pairing. r²SCAN then aged each by keeping whichever of over 100 local disturbances lowered it, and r²SCAN+rVV10 relaxed it to zero stress. Plain r²SCAN then relaxed its atoms once more. Each site is a random hollow of a cell. The film only relaxes about the defect, and isn't melted or annealed with it, so an impurity that was there during growth may be bonded otherwise. The search can move the defect by a bond or more, and to another place at each charge. Our plane-wave PAW DFT code relaxed each charge at fixed volume and spin, first in r²SCAN (500 eV) from distorted starts and from the neighbouring charges' structures, and then in HSE06 (450 eV) from the best of those, at Γ. Spin–orbit coupling and zero-point motion are left out. Charged cells have Kumagai and Oba's correction, and vertical levels that of Gake et al., both in our own code, with the film's dielectric constants from perturbation theory in r²SCAN, at Γ in one to three of its cells.", "known_error": "In our tests, mostly on vacancies, H and main-group guests in oxides and nitrides, a site's thermodynamic level in HSE06 moved by 0.05 eV in VASP at the same structures (root mean square), by 0.2 in a cell four times as large, and by 0.2 with 60% more starts, which moved a mean of six sites by 0.1. Most hardly moved, and a few by 1 eV or more. Those starts moved HSE06's vertical levels by 0.4 eV, and formation energies in both HSE06 and r²SCAN by 0.2, apart from two sites in Si₃N₄. Where we compared them, HSE06's gaps of such cells lay from about 1.5 eV under measured ones (SiO₂ and AlN) to about 1 over (Nb₂O₅), so whether a level near an edge is in a real film's gap isn't settled.", "check_against_measurements": "In HSE06, eleven vertical levels in amorphous oxides were 0.9 eV from measured absorption, photoemission and detrapping energies (root mean square), which misses our bar of 0.6, though an absorption also has the attraction that these leave out. The error in a change was 1.2 eV, against 2.1 for predicting none. HSE06's thermodynamic levels in two silicate glasses failed against redox potentials in melts: under 80% of pairs were in order, and changes were worse than predicting none. A melt compensates each charge and these cells don't, and the errors follow the defect's charge, by about 1 eV for each unit.", "definitions": "A level is the Fermi level at which two relaxed charges are equal in energy, whatever barrier lies between them. A vertical level keeps the atoms of its first charge, and has no attraction between electron and hole. Each method's edges are its own highest filled and lowest empty levels of the same cell with nothing added. They can be tail states, and they and the film's own traps can lie on the miscoordinated atoms that a fast quench leaves. U is the level at which a charge gains an electron less that at which it loses one. It is given only at sites where every carrier is on or beside the defect, and the spin on the Cu changes in both steps with no bond between anions made or broken, so its mean needn't be the difference of the mean levels. A carrier counts as spread if under about half of it lies in a sphere of 15 atoms' volume. So small a cell can't hold a shallow, hydrogen-like state. A state with no unpaired electron is spin-restricted. Each method has its own state of each charge, which is the lowest that it found, except that one with a spread carrier has to be 0.7 eV lower to count, and one with a carrier trapped elsewhere 0.5 eV. Charges that weren't tried can be lower, as the film itself can trap further carriers. A bond is any contact within 0.45 Å of the covalent radii's sum that no third atom bridges at over 80°. Formation energies have the Fermi level at the method's own valence edge, and exchange atoms with fcc Cu. They leave out what the glass itself gained, where undoing the defect shows a gain. If the Cu held all the change, its formal valence would be the charge. An atom's spin or share is that in its Voronoi cell.", "charges_tried": ["+3", "+2", "+1", "0", "−1"], "site": "2 of 6", "place_angstrom": [5.41, 9.25, 7.58], "the_host_cells_atoms_by_number_of_bonds_in_r2scan": {"La": {"6": 3, "7": 6, "8": 11}, "O": {"2": 3, "3": 46, "4": 21}, "Si": {"4": 20}}, "structure_before_relaxing_made_from_the_r2scan_host": {"lattice_angstrom": [[11.827, -0.189, -0.436], [-0.199, 11.083, 0.387], [-0.418, 0.364, 11.994]], "positions_angstrom": {"La1": [1.03, 6.84, 3.81], "La2": [10.43, 5.67, 6.01], "La3": [8.43, 5.66, 9.57], "La4": [3.99, 1.27, 1.88], "La5": [2.91, 9.39, 6.31], "La6": [5.82, 4.3, 0.14], "La7": [7.05, 10.59, 5.03], "La8": [8.84, 6.11, 2.24], "La9": [1.8, 6.75, 9.69], "La10": [2.69, 10.22, 9.88], "La11": [7.77, 9.98, 1.3], "La12": [11.55, 1.12, 1.29], "La13": [2.99, 3.25, 8.86], "La14": [9.23, 2.0, 6.92], "La15": [5.1, 6.84, 8.0], "La16": [2.03, 3.06, 4.61], "La17": [10.99, 10.38, 5.57], "La18": [5.8, 3.87, 4.61], "La19": [10.89, 8.59, 11.68], "La20": [8.29, 9.49, 8.28], "O21": [2.77, 7.09, 5.68], "O22": [8.95, 10.99, 6.29], "O23": [1.11, 5.15, 5.8], "O24": [4.07, 0.0, 7.26], "O25": [2.17, 2.31, 6.85], "O26": [2.13, 4.99, 2.81], "O27": [11.23, 2.18, 9.66], "O28": [1.05, 8.43, 1.99], "O29": [6.11, 4.75, 8.75], "O30": [0.45, 8.97, 9.79], "O31": [10.27, 4.05, 8.0], "O32": [6.45, 2.63, 1.75], "O33": [5.21, 0.39, 9.42], "O34": [1.73, 1.18, 9.04], "O35": [5.89, 10.26, 2.7], "O36": [4.79, 6.58, 1.01], "O37": [1.58, 9.41, 4.34], "O38": [9.56, 0.3, 8.83], "O39": [3.09, 4.09, 12.76], "O40": [-0.1, 6.92, 8.24], "O41": [9.83, 8.36, 1.66], "O42": [7.16, 8.4, 6.33], "O43": [2.78, 8.4, 11.36], "O44": [4.95, 7.71, 3.37], "O45": [5.21, 2.36, 7.78], "O46": [7.23, 3.42, 6.64], "O47": [10.95, 10.37, 3.06], "O48": [11.35, 2.41, 3.29], "O49": [6.78, 0.2, 7.2], "O50": [1.0, 4.36, 9.55], "O51": [6.89, 7.72, 9.32], "O52": [4.47, 0.16, -0.29], "O53": [9.88, 7.75, 9.54], "O54": [4.22, 6.35, 10.51], "O55": [8.41, 6.4, 4.69], "O56": [9.17, 1.73, 11.07], "O57": [7.08, 7.73, 1.85], "O58": [10.85, 7.92, 4.13], "O59": [8.65, 9.45, 3.68], "O60": [6.31, 5.38, 2.65], "O61": [6.08, 6.04, 5.99], "O62": [8.91, 3.49, 2.67], "O63": [4.16, 2.32, 3.9], "O64": [11.52, 1.29, 6.61], "O65": [6.67, 1.3, 11.32], "O66": [3.29, 8.36, 8.47], "O67": [7.57, 3.89, 11.29], "O68": [4.69, 9.82, 4.89], "O69": [1.9, 2.44, 2.27], "O70": [10.53, 5.81, 0.51], "O71": [3.0, 5.49, 7.84], "O72": [7.98, 9.22, 11.2], "O73": [10.54, 4.64, 10.42], "O74": [7.57, 2.56, 9.08], "O75": [4.69, 2.82, 10.55], "O76": [8.45, 6.34, 7.27], "O77": [5.42, 8.64, 11.3], "O78": [10.81, 5.09, 3.42], "O79": [3.41, 9.66, 2.52], "O80": [0.43, 6.75, 11.61], "O81": [10.78, 11.03, 11.55], "O82": [7.37, 1.86, 4.06], "O83": [1.22, 10.73, 7.26], "O84": [10.42, 8.93, 7.3], "O85": [7.2, 6.57, 11.58], "O86": [9.87, 3.5, 5.2], "O87": [1.48, 11.13, 2.13], "O88": [0.69, 4.02, 0.8], "O89": [3.65, 4.54, 5.53], "O90": [8.69, 1.0, 1.83], "Si91": [10.1, 8.98, 3.14], "Si92": [1.76, 9.68, 2.75], "Si93": [4.15, 7.63, 11.54], "Si94": [7.51, 6.82, 5.98], "Si95": [6.5, 3.36, 8.05], "Si96": [2.63, 5.58, 6.24], "Si97": [6.91, 8.04, 10.94], "Si98": [-0.56, 5.61, 12.13], "Si99": [1.21, 1.16, 7.49], "Si100": [10.27, 0.93, 10.11], "Si101": [11.28, 3.74, 9.22], "Si102": [10.29, 3.56, 3.65], "Si103": [7.83, 2.18, 2.52], "Si104": [4.75, 9.32, 3.36], "Si105": [7.74, 2.42, 10.74], "Si106": [2.14, 3.92, 1.61], "Si107": [5.8, 6.87, 2.28], "Si108": [11.1, 8.06, 8.48], "Si109": [5.38, 0.68, 7.8], "Si110": [5.1, 1.28, 10.8], "Cu111": [5.41, 9.25, 7.58]}}, "gap_in_hse06_ev": 5.89, "gap_in_r2scan_ev": 4.62, "levels": [{"charges": "+3/+2", "above_valence_edge_in_hse06_ev": 0.17, "below_conduction_edge_in_hse06_ev": 5.72, "above_valence_edge_in_r2scan_ev": -0.11}, {"charges": "+2/+1", "above_valence_edge_in_hse06_ev": 2.45, "below_conduction_edge_in_hse06_ev": 3.44, "above_valence_edge_in_r2scan_ev": 1.66}, {"charges": "+1/0", "above_valence_edge_in_hse06_ev": 5.17, "below_conduction_edge_in_hse06_ev": 0.73, "above_valence_edge_in_r2scan_ev": 4.32}, {"charges": "0/−1", "above_valence_edge_in_hse06_ev": 4.32, "below_conduction_edge_in_hse06_ev": 1.57, "above_valence_edge_in_r2scan_ev": 3.26}, {"charges": "+1/−1", "above_valence_edge_in_hse06_ev": 4.74, "below_conduction_edge_in_hse06_ev": 1.15, "above_valence_edge_in_r2scan_ev": 3.79}], "vertical_levels": [{"from_charge": "+3", "to_charge": "+2", "above_valence_edge_in_hse06_ev": 1.53, "below_conduction_edge_in_hse06_ev": 4.37}, {"from_charge": "+2", "to_charge": "+3", "above_valence_edge_in_hse06_ev": -1.03, "below_conduction_edge_in_hse06_ev": 6.92, "notes_on_hse06": ["Here it lies within the valence band."]}, {"from_charge": "+2", "to_charge": "+1", "above_valence_edge_in_hse06_ev": 4.11, "below_conduction_edge_in_hse06_ev": 1.79}, {"from_charge": "+1", "to_charge": "+2", "above_valence_edge_in_hse06_ev": 0.76, "below_conduction_edge_in_hse06_ev": 5.14}, {"from_charge": "0", "to_charge": "+1", "above_valence_edge_in_hse06_ev": 3.67, "below_conduction_edge_in_hse06_ev": 2.23}, {"from_charge": "−1", "to_charge": "0", "above_valence_edge_in_hse06_ev": 1.58, "below_conduction_edge_in_hse06_ev": 4.31}], "u_by_charge_in_hse06_ev": {"+2": 2.28, "+1": 2.72, "0": -0.85}, "states_in_hse06": [{"charge": "+3", "unpaired_electrons": 0, "carriers": "on or beside the defect", "lowest_of_the_charges_tried_at_fermi_levels": "below 0.17 eV", "formation_energy_in_r2scan_ev": -2.87, "correction_included_in_hse06_ev": 1.56, "bonds_of_the_added_Cu": "O at 1.80, O at 1.83, O at 1.84, O at 1.89, O at 2.36 Å", "other_minima": [{"uncorrected_energy_over_this_in_hse06_ev": 0.47, "unpaired_electrons": 2}], "unpaired_electrons_tried_in_either_method": [0, 2], "starts": {"HSE06": 2, "r²SCAN": 28}, "largest_force_ev_per_angstrom": 0.02, "relaxed_positions_of_atoms_that_moved_over_0.15_angstrom": {"La1": [1.03, 6.73, 3.26], "La2": [10.76, 6.01, 5.74], "La3": [8.87, 5.86, 9.58], "La4": [3.81, 1.29, 1.7], "La5": [2.56, 9.3, 6.46], "La6": [5.95, 4.22, 0.08], "La7": [7.03, 10.77, 5.08], "La9": [1.54, 6.7, 9.75], "La10": [2.66, 10.17, 10.06], "La14": [9.31, 2.32, 7.17], "La15": [4.91, 6.77, 8.45], "La17": [10.75, 10.9, 5.48], "La18": [5.77, 3.74, 4.42], "La19": [10.7, 8.7, 11.67], "La20": [8.27, 9.75, 8.34], "O21": [3.77, 7.14, 6.12], "O22": [8.75, 11.36, 6.47], "O23": [1.44, 6.01, 5.61], "O24": [3.86, -0.28, 7.34], "O25": [1.95, 2.7, 6.86], "O26": [2.58, 4.93, 3.06], "O27": [11.52, 1.91, 10.11], "O28": [1.04, 8.71, 1.77], "O29": [5.52, 4.49, 8.57], "O30": [0.41, 9.13, 9.83], "O31": [10.23, 3.95, 8.91], "O32": [6.74, 2.77, 1.68], "O34": [1.88, 1.11, 8.84], "O35": [5.92, 10.24, 2.89], "O37": [1.66, 8.97, 4.27], "O39": [3.41, 4.02, 12.97], "O40": [-0.18, 7.19, 8.17], "O41": [9.67, 8.54, 1.65], "O42": [7.15, 8.28, 5.9], "O43": [2.65, 8.2, 11.46], "O45": [5.05, 2.1, 7.6], "O46": [7.05, 3.44, 6.53], "O47": [11.14, 10.26, 3.12], "O48": [11.33, 2.16, 3.63], "O49": [6.5, -0.16, 7.12], "O50": [1.05, 4.28, 9.95], "O52": [4.59, 0.0, -0.23], "O53": [9.78, 8.17, 9.39], "O54": [3.99, 6.11, 10.56], "O55": [8.51, 6.24, 4.65], "O56": [9.11, 1.93, 10.95], "O58": [10.74, 7.63, 3.82], "O59": [8.83, 9.6, 3.93], "O61": [6.16, 6.15, 6.06], "O62": [9.12, 3.49, 2.8], "O63": [4.11, 2.22, 3.79], "O64": [11.43, 1.41, 6.87], "O66": [3.03, 8.28, 8.63], "O67": [7.54, 4.02, 10.94], "O68": [4.73, 9.39, 5.06], "O69": [1.63, 2.8, 1.95], "O70": [11.06, 6.0, 1.02], "O71": [2.81, 5.52, 7.87], "O72": [7.74, 9.4, 11.12], "O73": [10.96, 4.02, 11.48], "O74": [7.35, 2.46, 8.9], "O75": [4.57, 2.72, 10.63], "O76": [8.68, 6.37, 7.21], "O77": [5.3, 8.33, 11.05], "O78": [11.17, 4.89, 3.5], "O80": [-0.59, 6.6, 11.0], "O81": [10.41, 11.0, 11.86], "O83": [1.18, 11.22, 6.67], "O84": [10.48, 9.27, 7.18], "O85": [7.53, 6.71, 11.56], "O86": [10.03, 3.71, 5.41], "O87": [1.53, 11.3, 2.55], "O88": [1.61, 5.28, 0.73], "O90": [8.86, 1.02, 1.86], "Si93": [4.03, 7.42, 11.54], "Si94": [7.73, 6.7, 5.96], "Si95": [6.24, 3.23, 7.89], "Si96": [2.9, 5.72, 6.24], "Si98": [-0.4, 5.71, 12.33], "Si99": [1.2, 1.35, 7.38], "Si100": [10.23, 0.93, 10.28], "Si101": [11.42, 3.52, 9.92], "Si102": [10.43, 3.49, 3.86], "Si103": [8.02, 2.23, 2.51], "Si105": [7.67, 2.49, 10.54], "Si106": [2.46, 4.17, 1.64], "Si108": [11.08, 8.39, 8.39], "Si109": [5.19, 0.47, 7.78], "Cu111": [5.42, 7.72, 5.59]}}, {"charge": "+2", "unpaired_electrons": 1, "carriers": "on or beside the defect", "lowest_of_the_charges_tried_at_fermi_levels": "above 0.17 eV and below 2.45 eV", "formation_energy_in_r2scan_ev": -2.98, "correction_included_in_hse06_ev": 0.81, "bonds_of_the_added_Cu": "O at 1.92, O at 1.94, O at 1.99, O at 2.02, O at 2.25 Å", "atoms_with_most_spin": [{"atom": "Cu111", "spin": 0.69}, {"atom": "O61", "spin": 0.11, "from_the_added_atom_angstrom": 1.9, "bonds": "Si at 1.64, Cu at 1.92, La at 2.73, La at 2.74 Å"}], "other_minima": [{"uncorrected_energy_over_this_in_hse06_ev": 0.11, "unpaired_electrons": 1}], "unpaired_electrons_tried_in_either_method": [1], "starts": {"HSE06": 2, "r²SCAN": 19}, "largest_force_ev_per_angstrom": 0.043, "relaxed_positions_of_atoms_that_moved_over_0.15_angstrom": {"La1": [1.01, 6.74, 3.27], "La2": [10.74, 6.0, 5.77], "La3": [8.86, 5.81, 9.57], "La4": [3.84, 1.33, 1.73], "La5": [2.64, 9.3, 6.42], "La6": [5.98, 4.24, 0.06], "La8": [8.95, 6.16, 2.36], "La9": [1.61, 6.7, 9.76], "La10": [2.67, 10.16, 10.04], "La14": [9.32, 2.27, 7.18], "La15": [4.96, 6.75, 8.32], "La17": [10.77, 10.86, 5.48], "La19": [10.66, 8.67, 11.64], "La20": [8.27, 9.66, 8.28], "O21": [3.7, 7.12, 6.12], "O22": [8.77, 11.32, 6.44], "O23": [1.4, 5.88, 5.59], "O24": [3.88, -0.26, 7.35], "O25": [1.98, 2.65, 6.84], "O26": [2.59, 4.97, 3.03], "O27": [11.53, 1.88, 10.1], "O28": [1.03, 8.7, 1.74], "O29": [5.59, 4.49, 8.56], "O31": [10.24, 3.91, 8.91], "O32": [6.73, 2.75, 1.65], "O34": [1.88, 1.1, 8.84], "O36": [4.9, 6.45, 0.99], "O37": [1.7, 8.97, 4.22], "O39": [3.42, 4.03, 12.94], "O40": [-0.12, 7.16, 8.17], "O41": [9.7, 8.5, 1.66], "O42": [7.23, 8.31, 6.15], "O43": [2.71, 8.21, 11.45], "O45": [5.06, 2.11, 7.62], "O46": [7.1, 3.35, 6.55], "O47": [11.13, 10.27, 3.11], "O48": [11.33, 2.18, 3.6], "O49": [6.53, -0.13, 7.13], "O50": [1.07, 4.25, 9.96], "O53": [9.79, 8.11, 9.35], "O54": [4.11, 6.17, 10.53], "O55": [8.56, 6.35, 4.69], "O56": [9.13, 1.87, 10.95], "O58": [10.8, 7.66, 3.85], "O59": [8.82, 9.58, 3.89], "O60": [6.45, 5.42, 2.74], "O62": [9.07, 3.48, 2.83], "O64": [11.45, 1.4, 6.84], "O66": [3.06, 8.29, 8.62], "O67": [7.57, 3.98, 10.96], "O68": [4.69, 9.51, 4.98], "O69": [1.65, 2.82, 1.95], "O70": [11.07, 5.98, 1.01], "O71": [2.8, 5.49, 7.89], "O72": [7.87, 9.32, 11.16], "O73": [10.98, 3.99, 11.48], "O74": [7.37, 2.42, 8.93], "O76": [8.69, 6.27, 7.25], "O77": [5.38, 8.42, 11.16], "O78": [11.09, 4.91, 3.49], "O80": [-0.58, 6.57, 10.98], "O81": [10.44, 10.97, 11.86], "O83": [1.18, 11.16, 6.69], "O84": [10.52, 9.22, 7.16], "O85": [7.51, 6.65, 11.58], "O86": [10.02, 3.68, 5.42], "O87": [1.54, 11.3, 2.53], "O88": [1.63, 5.27, 0.69], "O90": [8.86, 1.02, 1.86], "Si93": [4.11, 7.47, 11.54], "Si94": [7.72, 6.72, 6.02], "Si95": [6.28, 3.2, 7.91], "Si96": [2.87, 5.72, 6.25], "Si98": [-0.38, 5.69, 12.32], "Si99": [1.21, 1.31, 7.38], "Si100": [10.24, 0.89, 10.27], "Si101": [11.44, 3.49, 9.92], "Si102": [10.4, 3.49, 3.86], "Si103": [7.98, 2.21, 2.51], "Si105": [7.68, 2.45, 10.56], "Si106": [2.48, 4.19, 1.62], "Si108": [11.11, 8.34, 8.38], "Si109": [5.21, 0.47, 7.79], "Cu111": [5.43, 7.73, 5.47]}}, {"charge": "+1", "unpaired_electrons": 0, "carriers": "on or beside the defect", "lowest_of_the_charges_tried_at_fermi_levels": "above 2.45 eV and below 4.74 eV", "formation_energy_in_r2scan_ev": -1.31, "correction_included_in_hse06_ev": 0.28, "bonds_of_the_added_Cu": "O at 1.89, O at 1.93, O at 2.07 Å", "unpaired_electrons_tried_in_either_method": [0, 2], "starts": {"HSE06": 1, "r²SCAN": 21}, "largest_force_ev_per_angstrom": 0.044, "relaxed_positions_of_atoms_that_moved_over_0.15_angstrom": {"La1": [0.98, 6.77, 3.27], "La2": [10.69, 5.99, 5.78], "La3": [8.85, 5.79, 9.55], "La4": [3.83, 1.36, 1.73], "La5": [2.73, 9.34, 6.33], "La6": [5.98, 4.26, 0.05], "La8": [8.91, 6.17, 2.4], "La9": [1.63, 6.71, 9.75], "La14": [9.3, 2.24, 7.17], "La15": [4.99, 6.79, 8.17], "La17": [10.76, 10.84, 5.49], "La18": [5.8, 3.74, 4.52], "La19": [10.63, 8.66, 11.62], "La20": [8.28, 9.64, 8.28], "O21": [3.53, 7.11, 6.09], "O22": [8.77, 11.31, 6.43], "O23": [1.32, 5.68, 5.57], "O24": [3.89, -0.22, 7.36], "O25": [2.0, 2.64, 6.82], "O26": [2.58, 5.02, 3.01], "O27": [11.55, 1.87, 10.15], "O28": [1.01, 8.7, 1.69], "O29": [5.62, 4.51, 8.57], "O31": [10.25, 3.88, 8.92], "O32": [6.67, 2.74, 1.67], "O34": [1.86, 1.1, 8.83], "O36": [4.91, 6.46, 0.95], "O37": [1.71, 8.97, 4.15], "O39": [3.41, 4.05, 12.92], "O40": [-0.1, 7.15, 8.16], "O41": [9.71, 8.47, 1.66], "O42": [7.45, 8.4, 6.34], "O43": [2.73, 8.22, 11.42], "O44": [4.84, 7.75, 3.18], "O45": [5.06, 2.13, 7.65], "O46": [7.1, 3.31, 6.55], "O47": [11.1, 10.3, 3.09], "O48": [11.3, 2.22, 3.56], "O49": [6.54, -0.1, 7.16], "O50": [1.08, 4.25, 9.97], "O53": [9.8, 8.09, 9.34], "O54": [4.16, 6.21, 10.48], "O56": [9.13, 1.86, 10.96], "O58": [10.82, 7.7, 3.88], "O59": [8.79, 9.57, 3.85], "O61": [6.28, 6.05, 6.15], "O62": [8.99, 3.47, 2.87], "O64": [11.46, 1.41, 6.81], "O66": [3.08, 8.31, 8.6], "O67": [7.59, 3.98, 11.0], "O69": [1.65, 2.85, 1.96], "O70": [11.07, 5.99, 1.0], "O71": [2.77, 5.47, 7.9], "O73": [10.99, 3.99, 11.49], "O74": [7.37, 2.44, 8.95], "O76": [8.73, 6.21, 7.26], "O77": [5.4, 8.47, 11.18], "O78": [10.98, 4.95, 3.47], "O79": [3.41, 9.8, 2.41], "O80": [-0.59, 6.55, 10.96], "O81": [10.42, 10.96, 11.86], "O83": [1.19, 11.15, 6.68], "O84": [10.55, 9.22, 7.17], "O85": [7.48, 6.64, 11.6], "O86": [10.0, 3.67, 5.42], "O87": [1.51, 11.31, 2.49], "O88": [1.63, 5.29, 0.67], "O90": [8.84, 1.04, 1.82], "Si94": [7.72, 6.81, 6.08], "Si95": [6.29, 3.22, 7.92], "Si96": [2.79, 5.68, 6.27], "Si98": [-0.39, 5.7, 12.31], "Si99": [1.21, 1.31, 7.35], "Si100": [10.25, 0.88, 10.27], "Si101": [11.45, 3.49, 9.93], "Si102": [10.34, 3.5, 3.85], "Si105": [7.69, 2.45, 10.58], "Si106": [2.48, 4.22, 1.61], "Si108": [11.12, 8.33, 8.38], "Si109": [5.22, 0.49, 7.81], "Cu111": [5.23, 7.02, 4.92]}}, {"charge": "0", "unpaired_electrons": 1, "carriers": "on or beside the defect", "formation_energy_in_r2scan_ev": 3.01, "bonds_of_the_added_Cu": "O at 1.97, O at 2.09, O at 2.15, La at 2.85 Å", "atoms_with_most_spin": [{"atom": "Cu111", "spin": 0.34}, {"atom": "La15", "spin": 0.18, "from_the_added_atom_angstrom": 2.9, "bonds": "O at 2.38, O at 2.44, O at 2.45, O at 2.52, O at 2.57, O at 2.61, Cu at 2.85 Å"}, {"atom": "La5", "spin": 0.15, "from_the_added_atom_angstrom": 3.0, "bonds": "O at 2.34, O at 2.36, O at 2.40, O at 2.41, O at 2.45, O at 2.46 Å"}], "other_minima": [{"uncorrected_energy_over_this_in_hse06_ev": 0.13, "unpaired_electrons": 1}], "unpaired_electrons_tried_in_either_method": [1], "starts": {"HSE06": 2, "r²SCAN": 21}, "largest_force_ev_per_angstrom": 0.045, "relaxed_positions_of_atoms_that_moved_over_0.15_angstrom": {"La15": [5.08, 6.86, 8.15], "O21": [2.59, 7.06, 5.55], "O27": [11.27, 2.18, 9.81], "O42": [7.35, 8.38, 6.32], "O68": [4.61, 10.04, 4.73], "O79": [3.43, 9.62, 2.35], "Si104": [4.74, 9.43, 3.25], "Cu111": [4.73, 7.18, 5.33]}}, {"charge": "−1", "unpaired_electrons": 0, "carriers": "on or beside the defect", "lowest_of_the_charges_tried_at_fermi_levels": "above 4.74 eV", "formation_energy_in_r2scan_ev": 6.27, "correction_included_in_hse06_ev": -0.05, "bonds_of_the_added_Cu": "O at 2.06, O at 2.15, O at 2.21, Si at 2.25 Å", "other_minima": [{"uncorrected_energy_over_this_in_hse06_ev": 0.06, "unpaired_electrons": 0}], "unpaired_electrons_tried_in_either_method": [0], "starts": {"HSE06": 2, "r²SCAN": 32}, "largest_force_ev_per_angstrom": 0.013, "relaxed_positions_of_atoms_that_moved_over_0.15_angstrom": {"La1": [0.85, 6.65, 3.52], "La2": [10.6, 5.39, 6.09], "La4": [4.14, 1.24, 2.02], "La5": [2.95, 9.67, 6.19], "La7": [6.77, 10.24, 5.18], "La8": [8.93, 6.05, 2.43], "La10": [2.48, 10.29, 10.11], "La12": [11.76, 0.91, 1.35], "La13": [2.95, 3.4, 8.52], "La14": [9.04, 1.9, 7.01], "La15": [5.02, 7.19, 7.98], "La17": [10.71, 10.5, 5.48], "La19": [10.7, 8.57, 11.6], "O21": [5.07, 8.85, 6.37], "O22": [8.68, 10.96, 6.29], "O23": [1.34, 5.56, 5.64], "O24": [4.12, 0.45, 6.73], "O25": [1.41, 2.87, 6.87], "O26": [2.23, 4.86, 2.87], "O27": [11.29, 2.16, 9.86], "O28": [0.85, 8.42, 1.79], "O29": [6.17, 4.89, 8.71], "O31": [10.34, 3.91, 8.08], "O33": [4.83, 0.48, 9.27], "O34": [1.8, 1.09, 8.61], "O35": [5.78, 10.19, 2.29], "O37": [1.77, 8.83, 4.15], "O39": [3.21, 4.01, 12.85], "O41": [9.71, 8.48, 1.51], "O42": [7.71, 8.27, 6.26], "O44": [5.15, 7.84, 3.46], "O47": [11.07, 10.19, 3.08], "O48": [11.26, 2.12, 3.32], "O49": [6.75, 0.25, 7.37], "O52": [4.28, 0.31, -0.38], "O55": [8.57, 6.1, 4.76], "O58": [10.65, 7.61, 3.75], "O62": [8.82, 3.34, 2.82], "O63": [4.14, 2.47, 3.9], "O64": [11.22, 1.01, 6.82], "O65": [6.5, 1.31, 11.11], "O66": [3.04, 8.68, 8.52], "O68": [4.24, 10.34, 4.21], "O70": [10.72, 5.75, 0.75], "O71": [2.96, 5.72, 7.84], "O75": [4.56, 2.95, 10.43], "O76": [8.61, 6.08, 7.29], "O78": [10.87, 4.79, 3.51], "O79": [3.36, 9.08, 2.05], "O82": [7.16, 1.62, 4.02], "O83": [1.18, 11.45, 6.35], "O84": [10.51, 9.04, 7.27], "O86": [9.9, 3.25, 5.29], "O87": [1.7, 10.97, 2.37], "O88": [0.88, 4.07, 0.75], "O89": [3.66, 4.25, 5.91], "Si92": [1.84, 9.39, 2.62], "Si94": [7.72, 6.67, 6.02], "Si96": [2.91, 5.72, 6.15], "Si99": [0.99, 1.34, 7.23], "Si102": [10.23, 3.3, 3.71], "Si103": [7.72, 2.04, 2.55], "Si104": [4.61, 9.35, 3.0], "Si109": [5.29, 0.82, 7.7], "Si110": [4.9, 1.4, 10.66], "Cu111": [4.39, 7.16, 5.24]}}]}